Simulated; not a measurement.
{"formula": "ZrIrGe2", "space_group": "Immm", "property": "plasma frequency and Fermi velocity", "method": {"name": "r²SCAN", "program": "The DFT code and BoltzTraP2 26.3.1", "known_error": "In our tests on 28 metals, its plasma frequencies missed the measured ones by 13% in the median and were mostly too high, most of all in the magnets Fe and FeSn, at 1.7 and 2.6 times the measured."}, "notes": ["BoltzTraP2 interpolated the bands from 1614 irreducible k-points. The sums over the Fermi surface are at 300 K, without spin–orbit coupling. The plasma frequency is Drude's, unscreened. All electrons are taken to have one mean free path λ, which isn't calculated. Correlations that make electrons heavier are left out."], "structure": {"cell": {"a": 4.121, "b": 8.613, "c": 15.976}, "sites": [["Zr", "4g", 0, 0.2078, 0], ["Zr", "4i", 0, 0, 0.2021], ["Ir", "8l", 0, 0.2492, 0.3552], ["Ge", "4i", 0, 0, 0.4261], ["Ge", "4j", 0.5, 0, 0.0761], ["Ge", "8l", 0, 0.3461, 0.2043]], "relaxed_in": "r²SCAN", "starting_structure": "a calculated one from the Alexandria database"}, "values": {"plasma_frequency_eV": 2.91, "rms_fermi_velocity_1e5_m_per_s": 4.25, "resistivity_times_mean_free_path_1e-16_ohm_m2": 26.3, "lowest_plasma_frequency_eV": 2.52, "highest_plasma_frequency_eV": 3.26, "resistivity_times_mean_free_path_along_best_axis_1e-16_ohm_m2": 21.8, "resistivity_times_mean_free_path_along_worst_axis_1e-16_ohm_m2": 32.8}, "ground_state": {"method": "r²SCAN", "program": "dft", "energy_above_hull_meV_per_atom": 74, "magnetic_order": "none"}, "notes_on_the_results": {"notes": ["The plasma frequency is 3.26 eV along a, 2.90 along c and 2.52 along b, with a root mean square of 2.91. On their own k-mesh, these sums have 0.32 states per eV and atom at the Fermi level.", "The resistivity times λ is 21.8 × 10⁻¹⁶ Ω m² along a, 26.6 along c and 32.8 along b, with a harmonic mean of 26.3.", "The remaining notes are on the crystal's structure and ground state.", "The crystal's relaxation began in space group C2/m with 16 atoms in the primitive cell, and ended within 0.03 Å of the higher symmetry of space group Immm."]}, "run_times": {"this_property": ["r²SCAN single point with band energies, 8 runs (16 atoms, 160 k-points): from 29 s (bands at 80 k-points) to 2.5 min (bands at 581 k-points) on 16 vCPUs, summing to 8.7 min.", "BoltzTraP2, band interpolation and Boltzmann transport, 4 runs (16 atoms): from 3 s (5 bands, 80 irreducible k-points) to 15 s (6 bands, 1,614 irreducible k-points) on 4 vCPUs (AMD EPYC), summing to 25 s.", "Together these used 2.4 vCPU-hours."]}}